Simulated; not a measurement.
{"formula": "K3MnO3Se", "space_group": "R3c", "property": "altermagnetism and spin splitting", "method": {"name": "r²SCAN", "program": "dft", "known_error": "Its classing of a given order agreed with a second analysis for all 137 antiferromagnets in our tests, and r²SCAN overstated the largest splitting by 40% in the one metal that we set against photoemission (Yang et al., arXiv:2405.12575)."}, "notes": ["These values belong to the calculated collinear order, which may well not be the real one, and another order would have others.", "The remaining notes are on the crystal's structure and ground state.", "r²SCAN can choose the wrong magnetic order, or give one to a crystal that really has none."], "caution": "The crystal's structure or ground state is in some doubt; see the notes after the results.", "values": {"is_altermagnet": true, "largest_spin_moment_within_a_sphere_μB": 1.47, "wave_type": "g", "mean_splitting_in_the_top_1_eV_of_filled_states_eV": 0.003, "mean_splitting_in_the_bottom_1_eV_of_empty_states_eV": 0.002, "largest_splitting_in_those_filled_states_eV": 0.018, "is_clearly_below_other_sorts_of_order": false, "best_other_order_less_best_altermagnet_meV_per_magnetic_atom": 0.5}, "structure": {"cell": {"a": 9.592, "c": 13.222}, "sites": [["K", "18b", 0.0047, 0.3204, 0], ["Mn", "6a", 0, 0, 0.292], ["O", "18b", 0.0057, 0.1707, 0.8255], ["Se", "6a", 0, 0, 0.1157]], "relaxed_in": "r²SCAN", "starting_structure": "a calculated one, made by putting other elements into a structure from the Materials Project or the Crystallography Open Database and relaxing it with the learned potential PET-OMat"}, "ground_state": {"method": "r²SCAN", "program": "dft", "energy_above_hull_meV_per_atom": 23, "magnetic_order": "antiferromagnetic"}, "notes_on_the_results": {"notes": ["In the calculated order, spins are opposed in all of the Mn–Mn pairs at 5.96 Å and in all at 6.61 Å. The real crystal's pattern can be another.", "It is an altermagnet, of g-wave type. No translation or inversion takes one spin's atoms to the other's, but a glide reflection does. So the two spins' bands are split, with a sign that changes across four surfaces through Γ. Of the orders that were searched, the best that isn't an altermagnet lies within 0.5 meV per Mn of it, which is too close to rank. That compares the best order of each sort on the structure and k-points of the search's rougher runs, and so leaves out what each gains by relaxing. An order that alternates from cell to cell is no altermagnet. For each of the 3 distinct ways to double the cell, the one that is most like this order was also run, with no atom moved from this order's own relaxed structure. The lowest of those, which alternates across the (101) planes, lies 0.7 meV per Mn higher. The energy that is given for the best other order counts the lowest of the doubled cells too.", "The splittings leave out spin–orbit coupling, and are between each band and the same band of the other spin at its k-point. A mean splitting is over a mesh of 251 k-points that is skewed to keep off the planes where symmetry allows no splitting. The largest splitting found in the top 1 eV of the filled states is 0.018 eV, between −0.77 and −0.75 eV from the valence top, at a point near k = (0.25, 0.23, 0.35). Bands are paired in order of energy, which understates a splitting where they cross. Here k is in the reciprocal axes of the conventional cell.", "The remaining notes are on the crystal's structure and ground state.", "Without a U, the gap in r²SCAN of a compound with moments on an open d shell can be several times too narrow."]}, "run_times": {"this_property": ["r²SCAN single point with band energies (16 atoms, 112 k-points, bands at 125 k-points, spin-polarised): 75 s on 16 vCPUs (Intel Xeon).", "r²SCAN single point (16 atoms, 4×4×4 k-mesh, spin-polarised): 41 s on 4 vCPUs (Intel Xeon).", "r²SCAN single point, 3 runs (32 atoms, 32 k-points, spin-polarised): 16 to 24 s each on 16 vCPUs, summing to 61 s.", "Together these used 39 vCPU-minutes."]}}